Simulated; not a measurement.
{"formula": "KLiYF5", "space_group": "P2_1/c", "property": "point defect", "of": {"defect": "Mg on Li's site"}, "method": {"name": "r²SCAN supercell at one k-point, searched from several starting structures in PBEsol, corrected for its size, and set against HSE06's band edges", "program": "VASP 6.6.1, with our DFT code for the band edges and the permittivity, and pydefect 0.10.1 for the correction"}, "notes": ["Charges from +1 to −3 were calculated, in a supercell of 96 atoms whose images lie 10.6 Å apart. There, at one mean-value k-point, away from Γ, VASP relaxed 20 defect structures with PBEsol, and then, with r²SCAN, the best at each charge that the defect held. A relaxation stops, often at its first step in the second functional, once it is predicted to gain under 4 meV more in the first or 8 meV in the second, and that gain is counted. One that runs out of steps may have up to 50 meV left. The size correction (after Kumagai and Oba) uses a static permittivity of 6.5 to 6.7 by axis.", "The remaining notes are on the crystal's structure and ground state.", "The gap of a halide in r²SCAN is typically 25 to 35% too narrow, by our tests."], "caution": "Some of these results are doubtful; see the notes after them.", "structure": {"cell": {"a": 6.447, "b": 11.697, "c": 6.269, "beta": 113.58}, "sites": [["K", "4e", 0.0551, 0.1508, 0.0408], ["Li", "4e", 0.4394, 0.745, 0.5391], ["Y", "4e", 0.3176, 0.5026, 0.18], ["F", "4e", 0.044, 0.5095, 0.8249], ["F", "4e", 0.276, 0.6966, 0.2218], ["F", "4e", 0.2908, 0.175, 0.7834], ["F", "4e", 0.3345, 0.5331, 0.549], ["F", "4e", 0.4619, 0.1058, 0.4627]], "relaxed_in": "r²SCAN", "starting_structure": "a measured one from the Crystallography Open Database"}, "values": {"host_band_gap_eV": 9.56, "stable_charges": [1], "further_charges_may_be_stable": true, "transition_levels": [], "formation_energy_with_fermi_level_at_valence_band_top_eV": {"+1": -6.46}, "formation_energy_with_fermi_level_in_mid_gap_eV": -1.68, "growth_for_these_energies": {"favours_the_defect": "most", "chemical_potentials_from_elements_at_0_K_eV": {"Mg": -0.01, "Li": -0.43}, "in_equilibrium_with": ["solid LiF from the Materials Project", "solid Y₂Mg₇ (structure by analogy)", "solid KMgF₃ from the Materials Project", "solid KY₂F₇ from the Materials Project"]}}, "ground_state": {"method": "r²SCAN", "program": "our DFT code", "energy_above_hull_meV_per_atom": 0, "magnetic_order": "none"}, "notes_on_the_results": {"notes": ["Aligned by the mean electrostatic potential, HSE06's valence-band top lies 1.06 eV below r²SCAN's, and its conduction-band bottom 0.31 eV above r²SCAN's, whose gap is 8.19 eV with the supercell's settings. Unless it is said below, a deep level stays put while those edges move, so its depth changes by that edge's shift.", "At a charge of +1, it has 5 F at 1.89 to 2.02 Å, where Li had 4 F at 1.84 to 1.96 Å. At a charge of −1, it has 3 F at 1.98 to 2.12 Å, where Li had 4 F at 1.84 to 1.96 Å (of which 1 F is now 3.57 Å away), and one F atom has moved 1.8 Å away from the defect's site. At a charge of −2, with one unpaired electron and 67% of the atoms' spin on three Y, it has 3 F at 1.97 to 2.03 Å, where Li had 4 F at 1.84 to 1.96 Å (of which 1 F is now 3.58 Å away), and one F atom has moved 1.7 Å away from the defect's site. At a charge of −3, it has 2 F at 2.01 to 2.04 Å, where Li had 4 F at 1.84 to 1.96 Å (of which 2 F are now 2.91 to 3.89 Å away), and lies 0.3 Å off the site, and 2 F atoms have moved 1.8 to 2.1 Å off their sites.", "The following capture's numbers are only for information, and aren't settled, since the energy of one of its two charges isn't. At a charge of −1 the defect can capture a hole from the valence-band top, which frees 8.34 eV. The atoms then rearrange, by 10.0 amu^½ Å in mass-weighted distance, and give 1.94 eV to phonons, so the emission peaks at 6.40 eV. Of that relaxation, 0.55 eV is the correction for the cell's size, mostly for the ions' polarisation beyond it. The motion and its forces are only those within the cell. An atom moves by 1.5 Å or more, so that distance is too long if a like site lies nearer. By the forces that set off that motion, the phonons' mean energy is 39 meV, and so the Huang–Rhys factor is 49. That makes the band 0.65 eV wide at half its height in the cold, and 0.81 eV at 300 K. The two states' parabolas cross 5.3 eV up, which is the classical barrier to capture without light. Any error in HSE06's gap passes into these energies. This capture is at the level (0/−1), 8.34 eV above the valence-band top and 1.23 eV below the conduction-band bottom. That isn't among the levels above, since the state at a charge of 0 misses being stable by 0.12 eV where it comes nearest. In that state, with one unpaired electron and 60% of the atoms' spin on one Y, one K and one Mg, it has 5 F at 1.96 to 2.17 Å, where Li had 4 F at 1.84 to 1.96 Å.", "At a charge of −1, but for the move of the conduction-band bottom to HSE06's, electrons are bound hardly more deeply than in the perfect crystal, if at all, and may lie on the host. So that charge isn't counted. At a charge of −2, but for the move of the conduction-band bottom to HSE06's, electrons are bound hardly more deeply than in the perfect crystal, if at all, and may lie on the host. So that charge isn't counted. Whether a charge more negative than +1 is stable isn't known, since that turns on an energy that this method can't give.", "These numbers aren't settled, and are only for information. With the Fermi level at the valence-band top, the formation energy came out at 2.12 eV at a charge of 0, 10.46 eV at −1, 20.00 eV at −2 and 29.56 eV at −3. Counted from the valence-band top, the runs put the level (+1/−1) at 8.46 eV, the level (−1/−2) at 9.55 eV and the level (−2/−3) at 9.56 eV.", "F₂ is taken as no richer than at 1000 K and 1 bar, and all else is at 0 K. With the Fermi level less than 6.46 eV above the valence-band top its energy is below zero, so it would form until it had pushed the Fermi level back.", "This Mg has its usual valence at a charge of +1, so at −1, −2 and −3 the last electrons may be trapped on the host's atoms beside it, or lie in its own 3s shell. Only the nearest neighbours are listed, so longer bonds may be left out. HSE06 often makes so wide a gap too narrow, by a few tenths of an eV or, in the widest, by over 2 eV, so levels may lie further from one edge or both than is given, and one just inside the true gap may be missed. The edges' error also passes into the formation energies of charged states, and of those with a shallow or localised carrier."], "on_the_method": {"known_error": "Twenty donors' levels were 0.15 eV from measured ones on average, but the seven deeper than 0.1 eV were 0.4 off and the worst 1.4; formation energies were 0.5 eV off for Schottky and Frenkel pairs, nearly all in halides, and a like calculation of neutral oxygen vacancies was 0.8 eV off."}}, "run_times": {"this_property": ["Our DFT code, r²SCAN single point (32 atoms, 24 k-points): 24 s on 4 vCPUs (Intel Xeon).", "Our DFT code, HSE06 single point with band energies (32 atoms, 12 k-points, bands at 3 k-points): 2.0 min on 16 vCPUs (Intel Xeon).", "Our DFT code, r²SCAN single point with band energies (32 atoms, 48 k-points, bands at 4 k-points): 14 s on 16 vCPUs (Intel Xeon).", "Our DFT code, r²SCAN DFPT Γ-point phonons, permittivity and Born charges with their ground state (32 atoms, 24 k-points, further k-points of its own for the field's response): 87 s on 16 vCPUs (AMD EPYC).", "pydefect, finite-size charge corrections, 22 runs: 2 to 4 s each on 4 vCPUs (AMD EPYC), summing to 49 s.", "Its runs, timed or not, include those on the perfect crystal, and any on an element, but not those behind its hull of competing phases."]}}